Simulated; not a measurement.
{"material": "amorphous Al₆₆Y₃₄ oxide", "nominal_atomic_percent": {"Al": 26.4, "O": 60.0, "Y": 13.6}, "how_its_cells_were_made": "The learned potential PET-MAD-S 1.6 cooled 6 melts of about 100 atoms (starting temperature 3400 to 4100 K) at 76 to 91 K/ps, with its pressure corrected to DFT's, to 45% of their starting temperature, and then to 300 K in a few ps. VASP, in r²SCAN+rVV10 without spin, then relaxed each glass's atoms and volume at 0 K. Springs kept the hot anions from pairing. So fast a quench leaves more disorder than a real glass has, and the composition may really crystallise or unmix.", "cell": "Number 6 of 6. One cell's values scatter about the glass's.", "atoms_in_the_cell": {"Al": 26, "O": 60, "Y": 14}, "structure": {"method": "A learned potential's quench, last relaxed in r²SCAN+rVV10 by our DFT code.", "cubic_cell_side_angstrom": 10.67, "positions_angstrom": {"Al": [[2.53, 10.37, 6.98], [2.12, 0.33, 4.25], [9.12, 7.04, 6.2], [9.69, 1.69, 0.24], [8.18, 3.94, 2.07], [6.76, 4.54, 8.06], [9.58, 4.21, 9.84], [5.19, 1.06, 7.9], [2.11, 4.32, 10.29], [8.39, 1.5, 8.49], [7.91, 6.78, 9.38], [5.95, 1.9, 2.67], [1.15, 8.18, 5.39], [7.55, 8.69, 3.82], [4.94, 8.04, 2.11], [0.79, 5.07, 5.33], [0.5, 6.78, 10.57], [4.61, 9.26, 4.72], [4.35, 9.81, 9.71], [3.7, 10.52, 1.71], [0.91, 2.53, 5.12], [1.36, 0.01, 10.23], [3.89, 4.03, 8.27], [6.51, 0.73, 5.24], [8.31, 6.83, 1.38], [8.81, 1.06, 3.29]], "O": [[0.48, 4.97, 10.04], [6.53, 3.34, 1.73], [1.46, 0.89, 6.13], [5.4, 4.18, 9.31], [1.14, 7.5, 9.1], [2.47, 2.14, 4.15], [7.23, 0.73, 2.39], [4.53, 8.19, 8.98], [7.69, 7.65, 5.37], [1.13, 9.46, 4.22], [3.13, 5.49, 9.42], [4.02, 6.72, 1.48], [8.46, 5.56, 2.52], [7.02, 2.55, 8.21], [4.14, 5.09, 4.04], [9.1, 0.09, 7.77], [9.82, 5.49, 5.82], [6.27, 9.86, 4.45], [3.96, 9.2, 3.03], [1.71, 3.8, 6.26], [10.18, 2.52, 6.33], [0.95, 7.18, 1.57], [8.33, 8.46, 2.04], [2.24, 4.1, 1.33], [5.61, 0.48, 9.62], [0.82, 1.65, 10.66], [9.0, 9.87, 3.88], [8.76, 7.28, 7.87], [4.7, 1.32, 1.59], [2.13, 8.69, 6.71], [8.15, 1.26, 5.12], [0.68, 4.02, 3.92], [3.84, 10.58, 8.1], [4.4, 2.53, 7.33], [0.06, 1.31, 4.04], [6.86, 4.59, 6.26], [9.25, 3.41, 0.73], [8.22, 4.92, 9.09], [2.97, 10.22, 0.07], [9.81, 0.84, 1.78], [6.14, 7.57, 3.29], [4.06, 5.18, 6.91], [10.26, 8.4, 6.15], [5.61, 2.03, 4.41], [8.66, 2.89, 3.33], [0.02, 9.65, 0.04], [7.62, 8.73, 9.45], [6.24, 0.15, 6.87], [1.6, 6.57, 4.9], [5.2, 9.24, 0.8], [6.97, 6.57, 0.32], [2.61, 3.1, 9.14], [6.38, 6.41, 8.3], [4.79, 7.98, 5.96], [2.09, 0.3, 2.4], [8.13, 1.11, 10.25], [9.4, 6.91, 10.57], [1.25, 10.64, 8.46], [3.52, 10.49, 5.32], [9.74, 2.6, 9.04]], "Y": [[10.65, 9.35, 2.25], [3.92, 3.35, 5.3], [2.45, 5.81, 2.7], [1.12, 2.36, 2.25], [5.67, 6.16, 5.13], [0.98, 2.18, 8.01], [7.31, 9.94, 0.56], [10.1, 8.9, 8.67], [3.03, 7.06, 7.76], [5.01, 6.35, 10.22], [6.53, 8.54, 7.5], [8.57, 3.55, 5.37], [6.1, 2.43, 10.47], [9.94, 0.04, 5.73]]}}, "density": {"method": "The volume that VASP's r²SCAN+rVV10 gave after the learned potential's quench.", "known_error": "It was 4% from the measured density (root mean square) in 45 oxide glasses and dense films.", "g_per_cm3": 3.97}, "thermal_conductivity": {"method": "Calculated by the harmonic theory of Allen and Feldman, in r²SCAN+rVV10 without spin, by our plane-wave PAW DFT code. That relaxed the cell's atoms again at its volume, to 0.003 eV/Å, and found its force constants by perturbation theory, at 500 eV and Γ. They were interpolated to 4×4×4 wavevectors, with the long-ranged forces of the Born charges. A mode's diffusivity sums its couplings to the others by the heat flux, and we gave that sum's delta function a Gaussian's standard deviation of 1.3 meV, which is four spacings of the lower half of the modes. The modes have Bose–Einstein statistics, and the structure is frozen at every temperature. Anharmonicity, the long free paths of sound waves, any electrons' heat and a film's interfaces are left out.", "known_error": "It usually reads low, and it failed its check on films. For about 55 bulk oxide glasses at room temperature, it gave a median 0.8 of the measured value, and 0.65 to 1.1 for eight in ten. About a quarter of those were measured as diffusivities, which we multiplied by our own heat capacities. For 19 oxide and nitride films the median was 0.8 too, but that range was 0.5 to 1.6, and it predicted the changes between one laboratory's films no better than assuming none. In–Zn and In–Ga–Zn oxides read 0.45 to 0.75, and no oxide of Hf or Zr could be checked. Other temperatures are nearly unchecked, and the cold values can be much lower still, as Si₃N₄'s was at 100 K.", "at_300_k_w_per_m_k": 1.07, "along_x_y_and_z_at_300_k_w_per_m_k": [1.06, 1.07, 1.09], "by_temperature_w_per_m_k": {"100 K": 0.475, "150 K": 0.698, "200 K": 0.865, "250 K": 0.986, "300 K": 1.07, "400 K": 1.18, "500 K": 1.25, "600 K": 1.29}}, "dielectric_response": {"method": "Perturbation theory in r²SCAN+rVV10 by our DFT code, on a shifted 2×2×2 mesh, with the ions' part from the harmonic modes at Γ. One soft mode can dominate that part in a cell.", "known_error": "These weren't themselves checked against measurements. In 356 oxide cells both constants were a median 2% above those of a method in VASP, whose static constant erred by about 25% against measured oxides. That one was 1.6 to 1.8 times too high for five of nine films with much La or Zr, and only 0.4 to 0.6 of the four highest measured constants, those of Nb₂O₅, SrTa₂O₆, LaLuO₃ and a bismuth borate.", "electronic_dielectric_constant": 3.21, "static_dielectric_constant": 13.5, "mean_born_charges_e": {"Al": 2.72, "O": -2.03, "Y": 3.66}}, "run_times": ["r²SCAN+rVV10 relaxation, perturbation theory with a field and Allen–Feldman sums in our DFT code (100 atoms): 392 s on 16 vCPUs (AMD EPYC)."]}